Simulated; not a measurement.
{"formula": "CaGeO3", "space_group": "Pnma", "property": "formation and cohesive energy", "units": {"formation energy": "eV per atom", "cohesive energy": "eV per atom"}, "notes": ["These energies are for 0 K, without zero-point motion, and without spin–orbit coupling unless their method names it.", "The starting structure is a calculated one from the Materials Project, with 20 atoms in the primitive cell.", "A method without structure_from relaxed the crystal itself. Its time sums all of its runs on this crystal, with any search of magnetic orders. A method with structure_from starts from that ground state, whose runs its time leaves out, and so does one with relaxed_again_from, which then relaxes the crystal by its own method. Runs on elements and free atoms, which many crystals share, are mostly left out too. Machines differ, so like runs' times can differ severalfold. K-points are counted before symmetry."], "calculated": {"the local density approximation": [{"method": "LDA", "program": "our DFT code", "notes": ["Its PAW files were made for PBE, and in tests two programs' LDA formation energies typically differed by 0.01 eV per atom, and by 0.02 in oxides."], "values": {"formation energy": -2.645}, "vCPU_hours": 0.057, "longest_run": "Our DFT code, LDA single point with band energies (20 atoms, 54 k-points, bands at 81 k-points): 15 s on 4 vCPUs (AMD EPYC)"}], "GGAs": [{"method": "BLYP", "program": "our DFT code", "values": {"formation energy": -2.212}, "vCPU_hours": 0.054, "longest_run": "Our DFT code, BLYP single point with band energies (20 atoms, 36 k-points, bands at 73 k-points): 13 s on 4 vCPUs (AMD EPYC)"}, {"method": "PBE", "program": "our DFT code", "values": {"formation energy": -2.205}, "vCPU_hours": 0.056, "longest_run": "Our DFT code, PBE single point with band energies (20 atoms, 54 k-points, bands at 73 k-points): 12 s on 4 vCPUs (AMD EPYC)"}, {"method": "PBEsol", "program": "our DFT code", "values": {"formation energy": -2.354}, "vCPU_hours": 0.058, "longest_run": "Our DFT code, PBEsol single point with band energies (20 atoms, 54 k-points, bands at 81 k-points): 15 s on 4 vCPUs (AMD EPYC)"}, {"method": "revPBE", "program": "our DFT code", "values": {"formation energy": -2.026}, "vCPU_hours": 0.057, "longest_run": "Our DFT code, revPBE single point with band energies (20 atoms, 36 k-points, bands at 73 k-points): 14 s on 4 vCPUs (AMD EPYC)"}, {"method": "RPBE", "program": "our DFT code", "values": {"formation energy": -2.003}, "vCPU_hours": 0.056, "longest_run": "Our DFT code, RPBE single point with band energies (20 atoms, 36 k-points, bands at 73 k-points): 13 s on 4 vCPUs (AMD EPYC)"}], "GGAs with dispersion forces": [{"method": "BEEF-vdW", "program": "VASP 6.6.1", "values": {"formation energy": -2.224}}, {"method": "optB86b-vdW", "program": "VASP 6.6.1", "values": {"formation energy": -2.449}}, {"method": "optB88-vdW", "program": "VASP 6.6.1", "values": {"formation energy": -2.491}}, {"method": "PBE+D3", "program": "our DFT code", "values": {"formation energy": -2.341}, "vCPU_hours": 0.054, "longest_run": "Our DFT code, PBE+D3 single point with band energies (20 atoms, 54 k-points, bands at 73 k-points): 12 s on 4 vCPUs (AMD EPYC)"}, {"method": "rev-vdW-DF2", "program": "VASP 6.6.1", "values": {"formation energy": -2.419}}, {"method": "revPBE+D3", "program": "our DFT code", "values": {"formation energy": -2.291}, "vCPU_hours": 0.057, "longest_run": "Our DFT code, revPBE+D3 single point with band energies (20 atoms, 54 k-points, bands at 73 k-points): 13 s on 4 vCPUs (AMD EPYC)"}, {"method": "rVV10", "program": "VASP 6.6.1", "values": {"formation energy": -2.392}}, {"method": "vdW-DF-cx", "program": "VASP 6.6.1", "values": {"formation energy": -2.419}}, {"method": "vdW-DF2", "program": "VASP 6.6.1", "values": {"formation energy": -2.386}}, {"method": "vdW-DF3-opt2", "program": "VASP 6.6.1", "values": {"formation energy": -2.46}}], "meta-GGAs": [{"method": "LAK", "program": "VASP 6.6.1", "values": {"formation energy": -2.454}}, {"method": "MS2", "program": "VASP 6.6.1", "values": {"formation energy": -2.356}}, {"method": "revTPSS", "program": "VASP 6.6.1", "notes": ["In our tests this functional took one or more elements, which it isn't run on, to energies that seem too low by over 0.1 eV per atom. A compound could do the same."], "values": {"formation energy": -2.331}}, {"method": "r²SCAN", "program": "our DFT code", "values": {"formation energy": -2.471, "cohesive energy": 5.37}, "vCPU_hours": 0.12, "longest_run": "Our DFT code, r²SCAN single point (20 atoms, 200 k-points): 21 s on 4 vCPUs (AMD EPYC)"}, {"method": "r²SCAN", "program": "VASP 6.6.1", "values": {"formation energy": -2.469, "cohesive energy": 5.34}}, {"method": "r²SCAN+D3", "program": "our DFT code", "values": {"formation energy": -2.54}, "vCPU_hours": 0.099, "longest_run": "Our DFT code, r²SCAN+D3 single point (20 atoms, 200 k-points): 13 s on 4 vCPUs (AMD EPYC)"}, {"method": "r²SCAN+D4", "program": "our DFT code", "values": {"formation energy": -2.524}, "vCPU_hours": 0.19, "longest_run": "Our DFT code, r²SCAN+D4 single point with band energies (20 atoms, 54 k-points, bands at 81 k-points): 24 s on 16 vCPUs (Intel Xeon)"}, {"method": "r²SCAN+rVV10", "program": "our DFT code", "values": {"formation energy": -2.553, "cohesive energy": 5.52}, "vCPU_hours": 0.15, "longest_run": "Our DFT code, r²SCAN+rVV10 single point (20 atoms, 54 k-points, spin-polarised): 12 s on 4 vCPUs (AMD EPYC)"}, {"method": "SCAN", "program": "VASP 6.6.1", "values": {"formation energy": -2.475}}], "hybrid functionals": [{"method": "B3LYP", "program": "our DFT code", "values": {"formation energy": -2.347}, "vCPU_hours": 0.43, "longest_run": "Our DFT code, B3LYP relaxation (20 atoms, 24 k-points, 5 steps): 53 s on 16 vCPUs (Intel Xeon)"}, {"method": "HSE06", "program": "our DFT code", "values": {"formation energy": -2.302}, "vCPU_hours": 0.35, "longest_run": "Our DFT code, HSE06 relaxation (20 atoms, 24 k-points, 4 steps): 32 s on 16 vCPUs (Intel Xeon)"}, {"method": "HSE06+D3", "program": "our DFT code", "values": {"formation energy": -2.461}, "vCPU_hours": 0.45, "longest_run": "Our DFT code, HSE06+D3 relaxation (20 atoms, 24 k-points, 5 steps): 35 s on 16 vCPUs (AMD EPYC)"}, {"method": "HSEsol", "program": "our DFT code", "values": {"formation energy": -2.43}, "vCPU_hours": 1.3, "longest_run": "Our DFT code, HSEsol relaxation (20 atoms, 24 k-points, 5 steps): 3.4 min on 16 vCPUs (Intel Xeon)"}, {"method": "PBE0", "program": "our DFT code", "values": {"formation energy": -2.316}, "vCPU_hours": 0.42, "longest_run": "Our DFT code, PBE0 relaxation (20 atoms, 24 k-points, 4 steps): 33 s on 16 vCPUs (AMD EPYC)"}, {"method": "r²SCAN0", "program": "our DFT code", "values": {"formation energy": -2.498}, "vCPU_hours": 0.54, "longest_run": "Our DFT code, r²SCAN0 relaxation (20 atoms, 24 k-points, 5 steps): 57 s on 16 vCPUs (Intel Xeon)"}, {"method": "r²SCANh", "program": "our DFT code", "values": {"formation energy": -2.482}, "vCPU_hours": 0.19, "H100_GPU_hours": 0.0015, "longest_run": "Our DFT code, r²SCAN single point (20 atoms, 200 k-points): 21 s on 4 vCPUs (AMD EPYC)"}]}, "without_a_value": [{"methods": ["AM05 in VASP"], "why": "It ran, and gave no value of this that we count. Its report says: Elemental O couldn't be calculated in AM05, so there is no formation energy."}, {"methods": ["OFR2 in VASP"], "why": "Our set-up doesn't run it."}]}